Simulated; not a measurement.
{"formula": "La2MgH8", "space_group": "Immm", "property": "refractive index and optical absorption", "method": {"name": "r²SCAN by independent particles, moved to HSE06's gap, without excitons, local fields, phonons or spin–orbit coupling", "program": "dft", "known_error": "In our tests on 54 crystals with direct gaps over 1.2 eV, it missed the refractive index measured below the gap by 3% on average, while Abbe numbers were about a quarter too high, and absorption near the edge was often only half the measured."}, "notes": ["r²SCAN misplaces the f levels of La, so the transitions from or to them are unreliable.", "The onsets share the error of HSE06's gap. In our tests on 150 semiconductors to which it gave 1 to 4 eV, HSE06 missed the measured gap by 0.3 eV on average, and was up to about 1 eV too narrow in ionic ones.", "The remaining notes are on the crystal's structure and ground state.", "The gap in r²SCAN is typically 20 to 30% too narrow, by our tests."], "caution": "Some of these results are doubtful; see the notes after them.", "structure": {"cell": {"a": 4.007, "b": 5.032, "c": 11.618}, "sites": [["La", "4i", 0, 0, 0.3294], ["Mg", "2a", 0, 0, 0], ["H", "4h", 0, 0.2534, 0.5], ["H", "4j", 0.5, 0, 0.2059], ["H", "8l", 0, 0.2483, 0.1324]], "relaxed_in": "r²SCAN", "starting_structure": "a calculated one from the Alexandria database"}, "values": {"refractive_index_at_long_wavelengths": 2.4, "electronic_permittivity": 5.76, "refractive_index_at_589_nm": 2.57, "refractive_index_at_589_nm_by_polarisation": {"along a": 2.7, "along b": 2.47, "along c": 2.52}, "birefringence_at_long_wavelengths": 0.145, "birefringence_at_589_nm": 0.226, "abbe_number": null, "onset_of_direct_absorption_at_1_per_μm_eV": 3.21, "onset_above_band_gap_eV": 1.07, "onset_of_direct_absorption_at_10_per_μm_eV": 3.26, "direct_absorption_at_589_nm_per_μm": 0, "efficiency_of_an_ideal_solar_cell_0.5_μm_thick_by_direct_absorption_percent": 1.7}, "ground_state": {"method": "r²SCAN", "program": "dft", "energy_above_hull_meV_per_atom": 19, "magnetic_order": "none"}, "notes_on_the_results": {"notes": ["Every transition is moved up by 0.43 eV, which makes the least direct gap 3.08 eV, as in HSE06. The band gap in HSE06 is 2.15 eV, and without phonons nothing is absorbed between the two.", "The transition across r²SCAN's least direct gap, at Γ, is forbidden or nearly so: its Kane energy 2|p|²/m is under 0.01 eV. The first transition at that point whose mean Kane energy is 1 eV or more lies 0.26 eV higher.", "Some polarisation reaches 1 per μm at 3.20 eV, and at 3.62 eV all of them do, a spread of 0.42 eV. By axis, it is first reached at 3.20 eV along a, 3.62 eV along b and 3.45 eV along c.", "Up to 10 eV, the mean ε₂, smoothed by 0.1 eV, has peaks of 9.0 at 4.3 eV and 7.4 at 5.0 eV.", "The mean index rises by 0.1514 from 656 to 486 nm, for an Abbe number of 10.4, which doesn't count, since with phonons the crystal would absorb some of that light across its indirect gap.", "Sunlight (AM1.5G) offers 11.6 mA/cm² above the band gap of 2.15 eV, of which a film 500 nm thick on a mirror, with no reflection at its front, absorbs 1.0 by direct transitions. With only the radiative loss of a perfect absorber with that gap, a film's efficiency would be 1.7%. With so indirect a gap a real film also absorbs with a phonon's help, as silicon does, and could be far more efficient."]}, "run_times": {"this_property": ["HSE06 single point with band energies (11 atoms, 72 k-points, bands at 6 k-points): 10 s on 16 vCPUs (AMD EPYC).", "r²SCAN single point with independent-particle optics (11 atoms, 144 k-points, 73 bands, k·p interpolation between the k-points): 34 s on 4 vCPUs (AMD EPYC).", "r²SCAN single point with independent-particle optics (11 atoms, 144 k-points, 1 k-point for the optics, 41 empty bands): 7 s on 4 vCPUs (AMD EPYC).", "Together these used 5.4 vCPU-minutes."]}}